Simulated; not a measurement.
{"series": "Pt adatoms on Al(111), under strain", "what_changes": "the biaxial strain", "about": "These values are gathered from the members' own records, and the series may have further members that aren't given here. A pair of members is compared in the methods that have both. The methods disagree on it if two put it in opposite orders, each by more than any stated margin, and it's otherwise too close to tell if one is within that margin. Signs are counted likewise. A percentage is null where the mean size is within the margin. Agreement between methods doesn't show that they're right.", "quantities": [{"quantity": "barrier for hopping, in the easiest direction, in eV", "methods_and_checks": [{"for": ["3% of biaxial compression", "1.5% of biaxial compression", "1.5% of biaxial tension", "3% of biaxial tension"], "about": "Plane-wave PAW in the DFT code. Sites and paths were searched on a learned potential that was corrected to each member's first method, and were converged in every semilocal one, while any hybrid's values are single points. A barrier for hopping is the highest saddle on the lowest route that was found from the adatom's lowest site to a copy of it, less that site's energy. On flat faces, mostly of metals, r²SCAN+rVV10's barriers have a median error of 26% against 87 measurements, which misses our mark of 20%. No strained, capped, alloyed or partly covered metal was among them."}, {"for": ["no strain"], "about": "Plane-wave PAW in the DFT code. Sites and paths were searched on a learned potential that was corrected to each member's first method, and were converged in every semilocal one, while any hybrid's values are single points. A barrier for hopping is the highest saddle on the lowest route that was found from the adatom's lowest site to a copy of it, less that site's energy. On flat faces, mostly of metals, r²SCAN+rVV10's barriers have a median error of 26% against 87 measurements, which misses our mark of 20%."}], "members": [{"member": "3% of biaxial compression", "r²SCAN+rVV10": 0.115, "PBEsol": 0.092, "RPBE": 0.111}, {"member": "1.5% of biaxial compression", "r²SCAN+rVV10": 0.101, "PBEsol": 0.093, "RPBE": 0.103}, {"member": "no strain", "r²SCAN+rVV10": 0.097, "PBEsol": 0.067, "RPBE": 0.102}, {"member": "1.5% of biaxial tension", "note": "Its own record lists a doubt, and the adatom is only metastable on the surface. A rearranged structure has an adsorption energy of -7.22 eV in r²SCAN+rVV10.", "r²SCAN+rVV10": 0.075, "PBEsol": 0.085, "RPBE": 0.086}, {"member": "3% of biaxial tension", "note": "Its own record lists a doubt, and the adatom is only metastable on the surface.", "r²SCAN+rVV10": 0.156, "PBEsol": 0.267, "RPBE": 0.158}], "agreement": {"margin": 0.02, "all methods": {"on_each_member's_sign": {"agree": 5, "disagree": 0}, "on_each_pair's_order": {"agree": 4, "disagree": 0, "too_close_to_tell": 6}}, "PBEsol against r²SCAN+rVV10": {"on_each_member's_sign": {"agree": 5, "disagree": 0}, "on_each_pair's_order": {"agree": 4, "disagree": 0, "too_close_to_tell": 6}, "mean_difference": 0.012, "mean_absolute_difference_as_percent_of_the_mean_size": 33.5, "mean_absolute_difference_in_changes_between_members_as_percent_of_their_mean_size": 175.0}, "RPBE against r²SCAN+rVV10": {"on_each_member's_sign": {"agree": 5, "disagree": 0}, "on_each_pair's_order": {"agree": 5, "disagree": 0, "too_close_to_tell": 5}, "mean_difference": 0.0032, "mean_absolute_difference_as_percent_of_the_mean_size": 4.4, "mean_absolute_difference_in_changes_between_members_as_percent_of_their_mean_size": 18.3}}}, {"quantity": "barrier for exchange with a surface atom, in eV", "methods_and_checks": [{"for": ["3% of biaxial compression", "1.5% of biaxial compression", "1.5% of biaxial tension", "3% of biaxial tension"], "about": "Plane-wave PAW in the DFT code. Sites and paths were searched on a learned potential that was corrected to each member's first method, and were converged in every semilocal one, while any hybrid's values are single points. In an exchange the adatom takes a surface atom's place, and that atom becomes the adatom. On flat faces, mostly of metals, r²SCAN+rVV10's barriers have a median error of 26% against 87 measurements, which misses our mark of 20%. No strained, capped, alloyed or partly covered metal was among them."}, {"for": ["no strain"], "about": "Plane-wave PAW in the DFT code. Sites and paths were searched on a learned potential that was corrected to each member's first method, and were converged in every semilocal one, while any hybrid's values are single points. In an exchange the adatom takes a surface atom's place, and that atom becomes the adatom. On flat faces, mostly of metals, r²SCAN+rVV10's barriers have a median error of 26% against 87 measurements, which misses our mark of 20%."}], "members": [{"member": "3% of biaxial compression", "r²SCAN+rVV10": 0.458, "PBEsol": 0.396, "RPBE": 0.445}, {"member": "1.5% of biaxial compression", "r²SCAN+rVV10": 0.572, "PBEsol": 0.493, "RPBE": 0.502}, {"member": "no strain", "r²SCAN+rVV10": 0.547, "PBEsol": 0.427, "RPBE": 0.462}, {"member": "1.5% of biaxial tension", "note": "Its own record lists a doubt, and the adatom is only metastable on the surface. A rearranged structure has an adsorption energy of -7.22 eV in r²SCAN+rVV10.", "r²SCAN+rVV10": 0.24, "PBEsol": 0.123, "RPBE": 0.212}, {"member": "3% of biaxial tension", "note": "Its own record lists a doubt, and the adatom is only metastable on the surface.", "r²SCAN+rVV10": 0.087, "PBEsol": 0.042, "RPBE": 0.08}], "agreement": {"margin": 0.02, "all methods": {"on_each_member's_sign": {"agree": 5, "disagree": 0}, "on_each_pair's_order": {"agree": 9, "disagree": 0, "too_close_to_tell": 1}}, "PBEsol against r²SCAN+rVV10": {"on_each_member's_sign": {"agree": 5, "disagree": 0}, "on_each_pair's_order": {"agree": 10, "disagree": 0}, "mean_difference": -0.0846, "mean_absolute_difference_as_percent_of_the_mean_size": 22.2, "mean_absolute_difference_in_changes_between_members_as_percent_of_their_mean_size": 16.1}, "RPBE against r²SCAN+rVV10": {"on_each_member's_sign": {"agree": 5, "disagree": 0}, "on_each_pair's_order": {"agree": 9, "disagree": 0, "too_close_to_tell": 1}, "mean_difference": -0.0406, "mean_absolute_difference_as_percent_of_the_mean_size": 10.7, "mean_absolute_difference_in_changes_between_members_as_percent_of_their_mean_size": 16.7}}}, {"quantity": "adsorption energy, in eV", "methods_and_checks": ["Plane-wave PAW in the DFT code. Sites and paths were searched on a learned potential that was corrected to each member's first method, and were converged in every semilocal one, while any hybrid's values are single points. An adsorption energy is from the clean slab and the free atom, and is negative where the atom binds. Against 26 measured adsorption energies of metal atoms, nearly all on metals, r²SCAN+rVV10's median error is 26% (0.53 eV; always guessing the measured median gives 15%), and it binds too strongly in 21. That misses our mark of 10%."], "members": [{"member": "3% of biaxial compression", "r²SCAN+rVV10": -6.192, "PBEsol": -6.522, "RPBE": -5.445}, {"member": "1.5% of biaxial compression", "r²SCAN+rVV10": -6.334, "PBEsol": -6.675, "RPBE": -5.571}, {"member": "no strain", "r²SCAN+rVV10": -6.418, "PBEsol": -6.728, "RPBE": -5.637}, {"member": "1.5% of biaxial tension", "note": "Its own record lists a doubt, and the adatom is only metastable on the surface. A rearranged structure has an adsorption energy of -7.22 eV in r²SCAN+rVV10.", "r²SCAN+rVV10": -6.509, "PBEsol": -6.861, "RPBE": -5.743}, {"member": "3% of biaxial tension", "note": "Its own record lists a doubt, and the adatom is only metastable on the surface.", "r²SCAN+rVV10": -6.742, "PBEsol": -7.168, "RPBE": -5.925}], "agreement": {"margin": 0.02, "all methods": {"on_each_member's_sign": {"agree": 5, "disagree": 0}, "on_each_pair's_order": {"agree": 10, "disagree": 0}}, "PBEsol against r²SCAN+rVV10": {"on_each_member's_sign": {"agree": 5, "disagree": 0}, "on_each_pair's_order": {"agree": 10, "disagree": 0}, "mean_difference": -0.352, "mean_absolute_difference_as_percent_of_the_mean_size": 5.5, "mean_absolute_difference_in_changes_between_members_as_percent_of_their_mean_size": 19.9}, "RPBE against r²SCAN+rVV10": {"on_each_member's_sign": {"agree": 5, "disagree": 0}, "on_each_pair's_order": {"agree": 10, "disagree": 0}, "mean_difference": 0.775, "mean_absolute_difference_as_percent_of_the_mean_size": 12.0, "mean_absolute_difference_in_changes_between_members_as_percent_of_their_mean_size": 12.4}}}]}